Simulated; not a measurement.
{"formula": "TaWSe4", "space_group": "Pm", "property": "band gap and magnetic moments under pressure", "method": {"name": "r²SCAN+rVV10, from cells of slightly less and more volume with the shape and atoms relaxed, at 0 K", "program": "dft", "known_error": "In our tests of r²SCAN on nine mostly stiff crystals without moments, the gap's dE/d ln V was on average 1.0 eV from the measured one and its dE/dP 7 meV per GPa, though a soft crystal's error per GPa can be many times that, and those tests say nothing of a magnet's slopes."}, "notes": ["Its molecules, chains or layers are only weakly bound to one another, so the modulus, and any slope per GPa, is rough.", "The remaining notes are on the crystal's structure and ground state.", "With spin–orbit coupling a gap in r²SCAN+rVV10 is usually too narrow, so it needn't be nearer the real one than the gap without.", "r²SCAN+rVV10 can choose the wrong magnetic order, or give one to a crystal that really has none."], "caution": "Some of these results are doubtful; see the notes after them.", "structure": {"cell": {"a": 5.863, "b": 3.383, "c": 6.744, "beta": 106.97}, "sites": [["Ta", "1a", 0, 0, 0], ["W", "1b", 0.4828, 0.5, 0.9997], ["Se", "1a", 0.5702, 0, 0.7479], ["Se", "1a", 0.739, 0, 0.2515], ["Se", "1b", 0.0718, 0.5, 0.7375], ["Se", "1b", 0.2479, 0.5, 0.2614]], "relaxed_in": "r²SCAN+rVV10", "starting_structure": "a calculated one from the Open Quantum Materials Database"}, "values": {"gap_slope_with_pressure_meV_per_GPa": -45.4, "gap_slope_with_log_volume_eV": 1.77, "least_direct_gap_slope_with_log_volume_eV": 0.93, "log_moment_slope_with_log_volume": 2.04, "hydrostatic_bulk_modulus_GPa": 38.9}, "ground_state": {"method": "r²SCAN+rVV10", "program": "dft", "energy_above_hull_meV_per_atom": 12, "band_gap_eV": 0.11, "band_gap_with_spin_orbit_eV": 0.0, "magnetic_order": "antiferromagnetic"}, "notes_on_the_results": {"notes": ["With 1% less and more volume (steps of 0.01 in ln V), and the shape and atoms relaxed, in the same magnetic order, the pressure changes by +0.41 and −0.37 GPa, which is a bulk modulus of 38.9 GPa. Each 1% of volume changes a by 0.13%, b by 0.13% and c by 0.68%, and the angles too.", "The r²SCAN+rVV10 gap changes by −17 meV when squeezed and by +18 meV when stretched, so dE/d ln V is 1.77 eV and dE/dP is −45.4 meV per GPa.", "The least direct gap changes by −10 meV when squeezed and by +9 meV when stretched, so its dE/d ln V is 0.93 eV and its dE/dP is −24.0 meV per GPa.", "The integral of the spin density's size, which is 0.10 μB per atom, changes by −2.11% when squeezed and by +1.97% when stretched, so d ln m/d ln V is 2.04.", "A slope of under 1 eV in the volume is within the method's error, so even its sign is unsure.", "Spin–orbit coupling closes the gap in r²SCAN+rVV10, so these values, which leave it out, may be far off.", "The remaining notes are on the crystal's structure and ground state.", "The crystal's relaxation began in space group Amm2 with 6 atoms in the primitive cell, and didn't keep that symmetry.", "Another structure of this formula, one from our own calculations in space group Pm too but with its atoms arranged differently, lies 12 meV per atom below the crystal.", "In r²SCAN+rVV10, a gap as narrow as this crystal's is often half the real one, or less."]}, "run_times": {"this_property": ["r²SCAN+rVV10 relaxation in a fixed cell, 7 runs (12 atoms, 144 k-points, spin-polarised): from 31 s (1 step) to 96 s (5 steps) on 16 vCPUs, summing to 7.8 min.", "r²SCAN+rVV10 single point with band energies, 3 runs (12 atoms, 144 k-points, bands at 142 k-points, spin-polarised): 66 to 97 s each on 16 vCPUs (Intel Xeon), summing to 4.3 min.", "Together these used 3.2 vCPU-hours."]}}